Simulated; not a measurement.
{"material": "amorphous Hf₀.₅Zr₀.₅O₁.₂₂N₀.₅₂ on GaN", "family": "amorphous insulators on GaN and silicon carbide", "design": {"channel": "GaN", "host": "Hf", "guest": "Zr", "share": 0.5, "nitrogen": 0.3}, "what": "one periodic stack of amorphous Hf₀.₅Zr₀.₅O₁.₂₂N₀.₅₂ and GaN(0001), with two interfaces", "formula": "Ga120Hf20Zr20H18N144O53", "method": "Quenched from the melt with the learned potential PET-MAD, and partly relaxed in r²SCAN with the channel's inner planes held. The barriers use this stack's line-up, HSE06 edges for the channel, and dielectric-dependent PBE0 edges for the vibrating glass. The channel is two mirrored halves, whose backs are capped with hydrogen and face each other across a gap.", "check_against_measurements": {"summary": "Barriers for holes were compared with 18 photoemission values from three groups, mostly of simple oxides on GaN. A change of insulator within one group's values was 0.63 eV off, against 1.03 eV for predicting no change, but among the metal oxides alone it was hardly better than predicting no change. Barriers for electrons failed the same check (1.6 eV off, no better than no change), and oxynitrides, the interface's own dipole and the other properties are unchecked.", "properties": {"barrier for holes": {"bar": "missed, with an error in a change of 0.63 eV, where 0.5 was allowed and predicting no change gives 1.03", "least_change_taken_as_resolved": "0.65 eV"}}, "failed": {"barrier for electrons": "an error in a change of 1.63 eV, against a bar of 0.50 and 1.60 for predicting no change"}}, "known_limit": "Against 12 measured cases on GaN and SiC, ten of this method's conduction edges were within about 0.8 eV, as often high as low. MgO's was about 3 eV too low, and that of an oxide of Al and Ti 1.5 eV too high. So a change in the barrier for electrons between insulators was no better than predicting none.", "caveats": ["By our own rule, a cell is partly crystallised if its cations' strongest Bragg peak is over half a perfect crystal's. Glassy ones have 0.15 to 0.4 of it, and some lie between.", "The hybrid's gaps of these glasses can miss those of real films by about 2 eV either way. Silica's is 9.9 eV against a measured 8.9 (Afanas'ev and Stesmans, 2000), and MgO's barriers on GaN are 2.3 eV for holes and 0.1 for electrons, against a measured 1.2 and 2.8 (Supardan and colleagues, 2019)."], "against_photoemission": "This very pair wasn't compared. In the check's HfO₂ on GaN, the barrier for holes is 0.31 eV above the median of 2 series of measurements (whose values span 1.3 eV). In the check's ZrO₂ on GaN, the insulator's conduction edge over the channel's valence edge is 0.32 eV below one group's measured value, and the barrier for holes is 0.75 eV above one group's measured value. Nitrogen moves the valence edge, and this design may miss by another amount.", "quench_ps": 13.8, "partly_crystallised": false, "strongest_bragg_peak_of_the_cations": 0.262, "barriers_ev": {"electrons": 0.505, "holes": 0.422}, "r2scan_gap_at_one_k_point_ev": 2.366, "largest_force_left_ev_angstrom": 0.105, "structure_from_learned_potential": {"lattice_angstrom": [[9.567, 5.524, 0.0], [-9.567, 5.524, 0.0], [0.0, 0.0, 44.902]], "sites_fractional": [["Ga", 0.9931, 0.4986, 0.6282], ["Ga", 0.1679, 0.8328, 0.6227], ["Ga", 0.998, 0.9965, 0.6262], ["Ga", 0.1615, 0.3363, 0.6238], ["Ga", 0.3322, 0.6665, 0.6245], ["Ga", 0.3339, 0.1697, 0.6205], ["Ga", 0.5001, 0.5013, 0.6232], ["Ga", 0.663, 0.8348, 0.6264], ["Ga", 0.4975, 0.0006, 0.6241], ["Ga", 0.6635, 0.3317, 0.6228], ["Ga", 0.8308, 0.6696, 0.628], ["Ga", 0.835, 0.1675, 0.6223], ["N", 0.1619, 0.6615, 0.6113], ["N", 0.3317, 0.0006, 0.6091], ["N", 0.1623, 0.1678, 0.6108], ["N", 0.3302, 0.4995, 0.6103], ["N", 0.4975, 0.8333, 0.6102], ["N", 0.5008, 0.3362, 0.6086], ["N", 0.6683, 0.6712, 0.6111], ["N", 0.8335, 0.9984, 0.6108], ["N", 0.6663, 0.1661, 0.6098], ["N", 0.8306, 0.5033, 0.6117], ["N", 0.9984, 0.8309, 0.6111], ["N", 0.9974, 0.3375, 0.61], ["Ga", 0.1656, 0.6648, 0.5674], ["Ga", 0.3333, 0.9995, 0.566], ["Ga", 0.1649, 0.1665, 0.5669], ["Ga", 0.3329, 0.5, 0.5668], ["Ga", 0.5001, 0.8331, 0.5671], ["Ga", 0.5008, 0.3345, 0.5658], ["Ga", 0.6681, 0.668, 0.5676], ["Ga", 0.8333, 0.999, 0.5673], ["Ga", 0.6665, 0.1665, 0.5665], ["Ga", 0.834, 0.5016, 0.5678], ["Ga", 0.9989, 0.8326, 0.5674], ["Ga", 0.9998, 0.3348, 0.5668], ["N", 0.0, 0.5, 0.5528], ["N", 0.1667, 0.8333, 0.5528], ["N", 0.0, 0.0, 0.5528], ["N", 0.1667, 0.3333, 0.5528], ["N", 0.3333, 0.6667, 0.5528], ["N", 0.3333, 0.1667, 0.5528], ["N", 0.5, 0.5, 0.5528], ["N", 0.6667, 0.8333, 0.5528], ["N", 0.5, 0.0, 0.5528], ["N", 0.6667, 0.3333, 0.5528], ["N", 0.8333, 0.6667, 0.5528], ["N", 0.8333, 0.1667, 0.5528], ["Ga", 0.0, 0.5, 0.5092], ["Ga", 0.1667, 0.8333, 0.5092], ["Ga", 0.0, 0.0, 0.5092], ["Ga", 0.1667, 0.3333, 0.5092], ["Ga", 0.3333, 0.6667, 0.5092], ["Ga", 0.3333, 0.1667, 0.5092], ["Ga", 0.5, 0.5, 0.5092], ["Ga", 0.6667, 0.8333, 0.5092], ["Ga", 0.5, 0.0, 0.5092], ["Ga", 0.6667, 0.3333, 0.5092], ["Ga", 0.8333, 0.6667, 0.5092], ["Ga", 0.8333, 0.1667, 0.5092], ["N", 0.1667, 0.6667, 0.4949], ["N", 0.3333, 1.0, 0.4949], ["N", 0.1667, 0.1667, 0.4949], ["N", 0.3333, 0.5, 0.4949], ["N", 0.5, 0.8333, 0.4949], ["N", 0.5, 0.3333, 0.4949], ["N", 0.6667, 0.6667, 0.4949], ["N", 0.8333, 1.0, 0.4949], ["N", 0.6667, 0.1667, 0.4949], ["N", 0.8333, 0.5, 0.4949], ["N", 0.0, 0.8333, 0.4949], ["N", 1.0, 0.3333, 0.4949], ["Ga", 0.1667, 0.6667, 0.4513], ["Ga", 0.3333, 1.0, 0.4513], ["Ga", 0.1667, 0.1667, 0.4513], ["Ga", 0.3333, 0.5, 0.4513], ["Ga", 0.5, 0.8333, 0.4513], ["Ga", 0.5, 0.3333, 0.4513], ["Ga", 0.6667, 0.6667, 0.4513], ["Ga", 0.8333, 1.0, 0.4513], ["Ga", 0.6667, 0.1667, 0.4513], ["Ga", 0.8333, 0.5, 0.4513], ["Ga", 0.0, 0.8333, 0.4513], ["Ga", 1.0, 0.3333, 0.4513], ["N", 0.0, 0.5, 0.4371], ["N", 0.1667, 0.8333, 0.4371], ["N", 0.0, 0.0, 0.4371], ["N", 0.1667, 0.3333, 0.4371], ["N", 0.3333, 0.6667, 0.4371], ["N", 0.3333, 0.1667, 0.4371], ["N", 0.5, 0.5, 0.4371], ["N", 0.6667, 0.8333, 0.4371], ["N", 0.5, 0.0, 0.4371], ["N", 0.6667, 0.3333, 0.4371], ["N", 0.8333, 0.6667, 0.4371], ["N", 0.8333, 0.1667, 0.4371], ["Ga", 0.0, 0.5, 0.3935], ["Ga", 0.1667, 0.8333, 0.3935], ["Ga", 0.0, 0.0, 0.3935], ["Ga", 0.1667, 0.3333, 0.3935], ["Ga", 0.3333, 0.6667, 0.3935], ["Ga", 0.3333, 0.1667, 0.3935], ["Ga", 0.5, 0.5, 0.3935], ["Ga", 0.6667, 0.8333, 0.3935], ["Ga", 0.5, 0.0, 0.3935], ["Ga", 0.6667, 0.3333, 0.3935], ["Ga", 0.8333, 0.6667, 0.3935], ["Ga", 0.8333, 0.1667, 0.3935], ["N", 0.1667, 0.6667, 0.3792], ["N", 0.3333, 1.0, 0.3792], ["N", 0.1667, 0.1667, 0.3792], ["N", 0.3333, 0.5, 0.3792], ["N", 0.5, 0.8333, 0.3792], ["N", 0.5, 0.3333, 0.3792], ["N", 0.6667, 0.6667, 0.3792], ["N", 0.8333, 1.0, 0.3792], ["N", 0.6667, 0.1667, 0.3792], ["N", 0.8333, 0.5, 0.3792], ["N", 0.0, 0.8333, 0.3792], ["N", 1.0, 0.3333, 0.3792], ["H", 0.3333, 1.0, 0.3565], ["H", 0.1667, 0.1667, 0.3565], ["H", 0.3333, 0.5, 0.3565], ["H", 0.5, 0.8333, 0.3565], ["H", 0.6667, 0.6667, 0.3565], ["H", 0.6667, 0.1667, 0.3565], ["H", 0.8333, 0.5, 0.3565], ["H", 0.0, 0.8333, 0.3565], ["H", 1.0, 0.3333, 0.3565], ["Ga", 0.9911, 0.5002, 0.0002], ["Ga", 0.17, 0.831, 0.0005], ["Ga", 0.0066, 0.0003, 0.0007], ["Ga", 0.1593, 0.3354, 0.0002], ["Ga", 0.3332, 0.6682, 0.0024], ["Ga", 0.3332, 0.1662, 0.9991], ["Ga", 0.4939, 0.496, 0.9993], ["Ga", 0.6712, 0.8393, 0.9999], ["Ga", 0.4975, 0.9988, 0.0014], ["Ga", 0.6606, 0.3317, 0.9993], ["Ga", 0.8283, 0.6686, 0.0019], ["Ga", 0.8312, 0.1684, 0.0008], ["N", 0.1621, 0.6618, 0.0144], ["N", 0.3327, 0.0013, 0.0148], ["N", 0.1685, 0.172, 0.013], ["N", 0.3289, 0.4981, 0.0143], ["N", 0.5018, 0.8351, 0.0147], ["N", 0.4959, 0.3323, 0.0142], ["N", 0.6577, 0.6654, 0.0144], ["N", 0.8408, 0.0061, 0.0146], ["N", 0.6632, 0.1665, 0.0146], ["N", 0.8264, 0.499, 0.0149], ["N", 0.0026, 0.832, 0.0149], ["N", 0.9959, 0.3363, 0.0147], ["Ga", 0.1656, 0.6658, 0.058], ["Ga", 0.3334, 0.0006, 0.0581], ["Ga", 0.1673, 0.1676, 0.0574], ["Ga", 0.3332, 0.4994, 0.0579], ["Ga", 0.5011, 0.8339, 0.0581], ["Ga", 0.4997, 0.3333, 0.0576], ["Ga", 0.6648, 0.6662, 0.0578], ["Ga", 0.8346, 0.001, 0.0579], ["Ga", 0.6664, 0.1671, 0.0579], ["Ga", 0.8323, 0.4994, 0.058], ["Ga", 0.0006, 0.8331, 0.0582], ["Ga", 0.9996, 0.3339, 0.058], ["N", 0.0, 0.5, 0.0721], ["N", 0.1667, 0.8333, 0.0721], ["N", 0.0, 0.0, 0.0721], ["N", 0.1667, 0.3333, 0.0721], ["N", 0.3333, 0.6667, 0.0721], ["N", 0.3333, 0.1667, 0.0721], ["N", 0.5, 0.5, 0.0721], ["N", 0.6667, 0.8333, 0.0721], ["N", 0.5, 0.0, 0.0721], ["N", 0.6667, 0.3333, 0.0721], ["N", 0.8333, 0.6667, 0.0721], ["N", 0.8333, 0.1667, 0.0721], ["Ga", 0.0, 0.5, 0.1157], ["Ga", 0.1667, 0.8333, 0.1157], ["Ga", 0.0, 0.0, 0.1157], ["Ga", 0.1667, 0.3333, 0.1157], ["Ga", 0.3333, 0.6667, 0.1157], ["Ga", 0.3333, 0.1667, 0.1157], ["Ga", 0.5, 0.5, 0.1157], ["Ga", 0.6667, 0.8333, 0.1157], ["Ga", 0.5, 0.0, 0.1157], ["Ga", 0.6667, 0.3333, 0.1157], ["Ga", 0.8333, 0.6667, 0.1157], ["Ga", 0.8333, 0.1667, 0.1157], ["N", 0.1667, 0.6667, 0.1299], ["N", 0.3333, 1.0, 0.1299], ["N", 0.1667, 0.1667, 0.1299], ["N", 0.3333, 0.5, 0.1299], ["N", 0.5, 0.8333, 0.1299], ["N", 0.5, 0.3333, 0.1299], ["N", 0.6667, 0.6667, 0.1299], ["N", 0.8333, 1.0, 0.1299], ["N", 0.6667, 0.1667, 0.1299], ["N", 0.8333, 0.5, 0.1299], ["N", 0.0, 0.8333, 0.1299], ["N", 1.0, 0.3333, 0.1299], ["Ga", 0.1667, 0.6667, 0.1735], ["Ga", 0.3333, 1.0, 0.1735], ["Ga", 0.1667, 0.1667, 0.1735], ["Ga", 0.3333, 0.5, 0.1735], ["Ga", 0.5, 0.8333, 0.1735], ["Ga", 0.5, 0.3333, 0.1735], ["Ga", 0.6667, 0.6667, 0.1735], ["Ga", 0.8333, 1.0, 0.1735], ["Ga", 0.6667, 0.1667, 0.1735], ["Ga", 0.8333, 0.5, 0.1735], ["Ga", 0.0, 0.8333, 0.1735], ["Ga", 1.0, 0.3333, 0.1735], ["N", 0.0, 0.5, 0.1878], ["N", 0.1667, 0.8333, 0.1878], ["N", 0.0, 0.0, 0.1878], ["N", 0.1667, 0.3333, 0.1878], ["N", 0.3333, 0.6667, 0.1878], ["N", 0.3333, 0.1667, 0.1878], ["N", 0.5, 0.5, 0.1878], ["N", 0.6667, 0.8333, 0.1878], ["N", 0.5, 0.0, 0.1878], ["N", 0.6667, 0.3333, 0.1878], ["N", 0.8333, 0.6667, 0.1878], ["N", 0.8333, 0.1667, 0.1878], ["Ga", 0.0, 0.5, 0.2314], ["Ga", 0.1667, 0.8333, 0.2314], ["Ga", 0.0, 0.0, 0.2314], ["Ga", 0.1667, 0.3333, 0.2314], ["Ga", 0.3333, 0.6667, 0.2314], ["Ga", 0.3333, 0.1667, 0.2314], ["Ga", 0.5, 0.5, 0.2314], ["Ga", 0.6667, 0.8333, 0.2314], ["Ga", 0.5, 0.0, 0.2314], ["Ga", 0.6667, 0.3333, 0.2314], ["Ga", 0.8333, 0.6667, 0.2314], ["Ga", 0.8333, 0.1667, 0.2314], ["N", 0.1667, 0.6667, 0.2456], ["N", 0.3333, 1.0, 0.2456], ["N", 0.1667, 0.1667, 0.2456], ["N", 0.3333, 0.5, 0.2456], ["N", 0.5, 0.8333, 0.2456], ["N", 0.5, 0.3333, 0.2456], ["N", 0.6667, 0.6667, 0.2456], ["N", 0.8333, 1.0, 0.2456], ["N", 0.6667, 0.1667, 0.2456], ["N", 0.8333, 0.5, 0.2456], ["N", 0.0, 0.8333, 0.2456], ["N", 1.0, 0.3333, 0.2456], ["H", 0.3333, 1.0, 0.2683], ["H", 0.1667, 0.1667, 0.2683], ["H", 0.3333, 0.5, 0.2683], ["H", 0.5, 0.8333, 0.2683], ["H", 0.6667, 0.6667, 0.2683], ["H", 0.6667, 0.1667, 0.2683], ["H", 0.8333, 0.5, 0.2683], ["H", 0.0, 0.8333, 0.2683], ["H", 1.0, 0.3333, 0.2683], ["O", 0.3379, 0.6691, 0.6664], ["Zr", 0.1758, 0.1731, 0.6848], ["Zr", 0.8935, 0.4124, 0.757], ["Zr", 0.0219, 0.2258, 0.8208], ["Zr", 0.0385, 0.8366, 0.6912], ["O", 0.2134, 0.3988, 0.8238], ["O", 0.0757, 0.1549, 0.7826], ["O", 0.7054, 0.838, 0.8539], ["O", 0.8207, 0.2143, 0.9047], ["O", 0.2644, 0.9568, 0.841], ["O", 0.1376, 0.3276, 0.6662], ["Hf", 0.3159, 0.0039, 0.7496], ["O", 0.8295, 0.2058, 0.9605], ["N", 0.2882, 0.8599, 0.9019], ["Zr", 0.337, 0.8298, 0.6916], ["Hf", 0.0675, 0.9142, 0.8203], ["Hf", 0.5918, 0.651, 0.8813], ["N", 0.764, 0.0425, 0.7854], ["O", 0.5381, 0.4639, 0.7987], ["Zr", 0.7553, 0.6528, 0.8108], ["O", 0.8002, 0.1042, 0.8432], ["O", 0.4464, 0.672, 0.9081], ["O", 0.0711, 0.4328, 0.733], ["O", 0.951, 0.4945, 0.9578], ["N", 0.2994, 0.3692, 0.9004], ["Hf", 0.7935, 0.4822, 0.6896], ["N", 0.2689, 0.1079, 0.7169], ["O", 0.3526, 0.6714, 0.9613], ["N", 0.5567, 0.2248, 0.9016], ["O", 0.7317, 0.9521, 0.7261], ["N", 0.2762, 0.1046, 0.8973], ["Zr", 0.2271, 0.4934, 0.8678], ["N", 0.4822, 0.0205, 0.7211], ["Hf", 0.231, 0.2518, 0.7495], ["O", 0.6606, 0.5487, 0.8525], ["N", 0.4919, 0.0091, 0.6663], ["O", 0.9362, 0.3393, 0.8017], ["O", 0.1812, 0.8184, 0.7247], ["O", 0.0724, 0.0823, 0.8432], ["O", 0.3815, 0.2142, 0.7678], ["Hf", 0.8585, 0.8539, 0.939], ["O", 0.4394, 0.4495, 0.9583], ["Zr", 0.4783, 0.1807, 0.6921], ["Hf", 0.6826, 0.395, 0.8727], ["Hf", 0.7175, 0.2146, 0.82], ["N", 0.9008, 0.8488, 0.7898], ["N", 0.9539, 0.714, 0.8352], ["O", 0.9594, 0.0571, 0.9067], ["Zr", 0.6508, 0.0826, 0.7526], ["N", 0.6788, 0.2582, 0.7772], ["N", 0.8121, 0.6777, 0.9608], ["Zr", 0.9811, 0.3646, 0.931], ["Zr", 0.6528, 0.1594, 0.9347], ["O", 0.5645, 0.2131, 0.8446], ["O", 0.3288, 0.1451, 0.9573], ["Hf", 0.411, 0.5604, 0.694], ["N", 0.7996, 0.2395, 0.7224], ["N", 0.8382, 0.6763, 0.6727], ["O", 0.0445, 0.9818, 0.9598], ["O", 0.1861, 0.8251, 0.6645], ["Hf", 0.1872, 0.9519, 0.933], ["Zr", 0.5906, 0.3755, 0.7654], ["Hf", 0.7829, 0.514, 0.9385], ["Zr", 0.3172, 0.8482, 0.8101], ["N", 0.8056, 0.5475, 0.7804], ["N", 0.156, 0.6277, 0.8501], ["O", 0.1333, 0.3602, 0.9581], ["O", 0.4977, 0.5104, 0.6634], ["O", 0.8431, 0.1673, 0.6643], ["N", 0.9556, 0.4692, 0.6703], ["O", 0.2243, 0.8366, 0.9609], ["Zr", 0.7409, 0.7816, 0.7001], ["O", 0.3562, 0.6948, 0.7223], ["N", 0.0226, 0.9868, 0.6684], ["N", 0.1734, 0.8953, 0.7841], ["N", 0.1502, 0.5366, 0.9091], ["O", 0.5048, 0.941, 0.8348], ["O", 0.604, 0.3594, 0.72], ["Hf", 0.6478, 0.8989, 0.8177], ["O", 0.5799, 0.6306, 0.7196], ["O", 0.5841, 0.9753, 0.9038], ["O", 0.302, 0.3734, 0.7127], ["O", 0.6088, 0.7192, 0.7997], ["Hf", 0.3134, 0.4998, 0.9353], ["N", 0.0776, 0.6092, 0.7779], ["Zr", 0.4116, 0.5416, 0.8062], ["O", 0.8724, 0.5004, 0.8989], ["Hf", 0.9782, 0.3268, 0.6934], ["O", 0.2971, 0.4492, 0.7676], ["O", 0.3441, 0.1888, 0.6616], ["O", 0.0136, 0.7981, 0.9126], ["Hf", 0.1388, 0.1709, 0.8848], ["O", 0.6441, 0.3205, 0.6644], ["Hf", 0.9922, 0.5599, 0.8211], ["Zr", 0.6747, 0.0304, 0.687], ["O", 0.722, 0.8835, 0.961], ["N", 0.9233, 0.8435, 0.7287], ["O", 0.5108, 0.9905, 0.9591], ["Hf", 0.406, 0.046, 0.8753], ["O", 0.4315, 0.5979, 0.8509], ["N", 0.639, 0.3264, 0.9567], ["O", 0.046, 0.1548, 0.7247], ["O", 0.9054, 0.566, 0.7274], ["Hf", 0.4129, 0.825, 0.9298], ["Zr", 0.9014, 0.9943, 0.7567], ["Hf", 0.0917, 0.6755, 0.8904], ["O", 0.4518, 0.9745, 0.7788], ["Hf", 0.984, 0.736, 0.7604], ["O", 0.3567, 0.6925, 0.7941], ["Zr", 0.7741, 0.0143, 0.8862], ["Zr", 0.2323, 0.5893, 0.7561], ["N", 0.6611, 0.8551, 0.6686], ["Zr", 0.4376, 0.2939, 0.9257], ["O", 0.731, 0.8154, 0.9045], ["O", 0.0566, 0.2925, 0.8669], ["O", 0.6229, 0.4996, 0.9079], ["O", 0.8209, 0.3986, 0.8423]]}, "structure_after_r2scan": {"lattice_angstrom": [[9.567, 5.524, 0.0], [-9.567, 5.524, 0.0], [0.0, 0.0, 44.902]], "sites_fractional": [["Ga", 0.9945, 0.4968, 0.6285], ["Ga", 0.1689, 0.8314, 0.6227], ["Ga", 0.0002, 0.9961, 0.6265], ["Ga", 0.1631, 0.3348, 0.6237], ["Ga", 0.3332, 0.6656, 0.6245], ["Ga", 0.3352, 0.1687, 0.6208], ["Ga", 0.5009, 0.5005, 0.6232], ["Ga", 0.6644, 0.8342, 0.6266], ["Ga", 0.4989, 0.9998, 0.6245], ["Ga", 0.665, 0.3312, 0.6232], ["Ga", 0.8319, 0.668, 0.6282], ["Ga", 0.8367, 0.1668, 0.6225], ["N", 0.163, 0.6605, 0.6112], ["N", 0.333, 0.9998, 0.6093], ["N", 0.1643, 0.1669, 0.6106], ["N", 0.3314, 0.4989, 0.6102], ["N", 0.4987, 0.8326, 0.6103], ["N", 0.5021, 0.3354, 0.6088], ["N", 0.6693, 0.6703, 0.6113], ["N", 0.8352, 0.9979, 0.6109], ["N", 0.668, 0.1659, 0.61], ["N", 0.8321, 0.5022, 0.6118], ["N", 0.9995, 0.8298, 0.6111], ["N", 0.999, 0.3364, 0.6101], ["Ga", 0.1656, 0.6646, 0.5675], ["Ga", 0.3336, 0.9995, 0.5663], ["Ga", 0.1651, 0.1664, 0.567], ["Ga", 0.3329, 0.5, 0.5669], ["Ga", 0.5003, 0.8332, 0.5672], ["Ga", 0.501, 0.3344, 0.566], ["Ga", 0.6683, 0.6681, 0.5677], ["Ga", 0.8335, 0.9989, 0.5674], ["Ga", 0.6666, 0.1664, 0.5667], ["Ga", 0.8341, 0.5015, 0.568], ["Ga", 0.999, 0.8324, 0.5676], ["Ga", 1.0, 0.3347, 0.5669], ["N", 0.0, 0.5, 0.5528], ["N", 0.1667, 0.8333, 0.5528], ["N", 0.0, 0.0, 0.5528], ["N", 0.1667, 0.3333, 0.5528], ["N", 0.3333, 0.6667, 0.5528], ["N", 0.3333, 0.1667, 0.5528], ["N", 0.5, 0.5, 0.5528], ["N", 0.6667, 0.8333, 0.5528], ["N", 0.5, 0.0, 0.5528], ["N", 0.6667, 0.3333, 0.5528], ["N", 0.8333, 0.6667, 0.5528], ["N", 0.8333, 0.1667, 0.5528], ["Ga", 0.0, 0.5, 0.5092], ["Ga", 0.1667, 0.8333, 0.5092], ["Ga", 0.0, 0.0, 0.5092], ["Ga", 0.1667, 0.3333, 0.5092], ["Ga", 0.3333, 0.6667, 0.5092], ["Ga", 0.3333, 0.1667, 0.5092], ["Ga", 0.5, 0.5, 0.5092], ["Ga", 0.6667, 0.8333, 0.5092], ["Ga", 0.5, 0.0, 0.5092], ["Ga", 0.6667, 0.3333, 0.5092], ["Ga", 0.8333, 0.6667, 0.5092], ["Ga", 0.8333, 0.1667, 0.5092], ["N", 0.1667, 0.6667, 0.4949], ["N", 0.3333, 1.0, 0.4949], ["N", 0.1667, 0.1667, 0.4949], ["N", 0.3333, 0.5, 0.4949], ["N", 0.5, 0.8333, 0.4949], ["N", 0.5, 0.3333, 0.4949], ["N", 0.6667, 0.6667, 0.4949], ["N", 0.8333, 1.0, 0.4949], ["N", 0.6667, 0.1667, 0.4949], ["N", 0.8333, 0.5, 0.4949], ["N", 0.0, 0.8333, 0.4949], ["N", 1.0, 0.3333, 0.4949], ["Ga", 0.1667, 0.6667, 0.4513], ["Ga", 0.3333, 1.0, 0.4513], ["Ga", 0.1667, 0.1667, 0.4513], ["Ga", 0.3333, 0.5, 0.4513], ["Ga", 0.5, 0.8333, 0.4513], ["Ga", 0.5, 0.3333, 0.4513], ["Ga", 0.6667, 0.6667, 0.4513], ["Ga", 0.8333, 1.0, 0.4513], ["Ga", 0.6667, 0.1667, 0.4513], ["Ga", 0.8333, 0.5, 0.4513], ["Ga", 0.0, 0.8333, 0.4513], ["Ga", 1.0, 0.3333, 0.4513], ["N", 0.0, 0.5, 0.4371], ["N", 0.1667, 0.8333, 0.4371], ["N", 0.0, 0.0, 0.4371], ["N", 0.1667, 0.3333, 0.4371], ["N", 0.3333, 0.6667, 0.4371], ["N", 0.3333, 0.1667, 0.4371], ["N", 0.5, 0.5, 0.4371], ["N", 0.6667, 0.8333, 0.4371], ["N", 0.5, 0.0, 0.4371], ["N", 0.6667, 0.3333, 0.4371], ["N", 0.8333, 0.6667, 0.4371], ["N", 0.8333, 0.1667, 0.4371], ["Ga", 0.0, 0.5, 0.3935], ["Ga", 0.1667, 0.8333, 0.3935], ["Ga", 0.0, 0.0, 0.3935], ["Ga", 0.1667, 0.3333, 0.3935], ["Ga", 0.3333, 0.6667, 0.3935], ["Ga", 0.3333, 0.1667, 0.3935], ["Ga", 0.5, 0.5, 0.3935], ["Ga", 0.6667, 0.8333, 0.3935], ["Ga", 0.5, 0.0, 0.3935], ["Ga", 0.6667, 0.3333, 0.3935], ["Ga", 0.8333, 0.6667, 0.3935], ["Ga", 0.8333, 0.1667, 0.3935], ["N", 0.1667, 0.6667, 0.3792], ["N", 0.3333, 1.0, 0.3792], ["N", 0.1667, 0.1667, 0.3792], ["N", 0.3333, 0.5, 0.3792], ["N", 0.5, 0.8333, 0.3792], ["N", 0.5, 0.3333, 0.3792], ["N", 0.6667, 0.6667, 0.3792], ["N", 0.8333, 1.0, 0.3792], ["N", 0.6667, 0.1667, 0.3792], ["N", 0.8333, 0.5, 0.3792], ["N", 0.0, 0.8333, 0.3792], ["N", 1.0, 0.3333, 0.3792], ["H", 0.3333, 1.0, 0.3565], ["H", 0.1667, 0.1667, 0.3565], ["H", 0.3333, 0.5, 0.3565], ["H", 0.5, 0.8333, 0.3565], ["H", 0.6667, 0.6667, 0.3565], ["H", 0.6667, 0.1667, 0.3565], ["H", 0.8333, 0.5, 0.3565], ["H", 0.0, 0.8333, 0.3565], ["H", 1.0, 0.3333, 0.3565], ["Ga", 0.9942, 0.5, 0.0001], ["Ga", 0.1715, 0.8309, 0.0004], ["Ga", 0.0094, 0.0006, 0.0006], ["Ga", 0.1622, 0.3357, 0.9999], ["Ga", 0.3362, 0.6685, 0.002], ["Ga", 0.3356, 0.1661, 0.9992], ["Ga", 0.4967, 0.4956, 0.9995], ["Ga", 0.6733, 0.8384, 0.9996], ["Ga", 0.4995, 0.9984, 0.0009], ["Ga", 0.663, 0.3313, 0.9988], ["Ga", 0.8306, 0.6683, 0.0019], ["Ga", 0.8342, 0.1688, 0.0006], ["N", 0.1651, 0.6619, 0.0144], ["N", 0.3351, 0.0011, 0.0148], ["N", 0.171, 0.1723, 0.0131], ["N", 0.3316, 0.4983, 0.0142], ["N", 0.5043, 0.8354, 0.0147], ["N", 0.4986, 0.3319, 0.0143], ["N", 0.66, 0.6654, 0.0145], ["N", 0.8429, 0.0057, 0.0144], ["N", 0.6655, 0.1659, 0.0144], ["N", 0.8293, 0.4986, 0.0147], ["N", 0.0046, 0.8325, 0.0151], ["N", 0.999, 0.3366, 0.0147], ["Ga", 0.1658, 0.6657, 0.0579], ["Ga", 0.3338, 0.0006, 0.0579], ["Ga", 0.1676, 0.1678, 0.0573], ["Ga", 0.3333, 0.4994, 0.0577], ["Ga", 0.5013, 0.8341, 0.058], ["Ga", 0.5001, 0.3332, 0.0575], ["Ga", 0.6649, 0.6663, 0.0577], ["Ga", 0.8348, 0.001, 0.0577], ["Ga", 0.6664, 0.167, 0.0577], ["Ga", 0.8324, 0.4993, 0.0578], ["Ga", 0.0008, 0.8332, 0.0581], ["Ga", 0.9999, 0.334, 0.0579], ["N", 0.0, 0.5, 0.0721], ["N", 0.1667, 0.8333, 0.0721], ["N", 0.0, 0.0, 0.0721], ["N", 0.1667, 0.3333, 0.0721], ["N", 0.3333, 0.6667, 0.0721], ["N", 0.3333, 0.1667, 0.0721], ["N", 0.5, 0.5, 0.0721], ["N", 0.6667, 0.8333, 0.0721], ["N", 0.5, 0.0, 0.0721], ["N", 0.6667, 0.3333, 0.0721], ["N", 0.8333, 0.6667, 0.0721], ["N", 0.8333, 0.1667, 0.0721], ["Ga", 0.0, 0.5, 0.1157], ["Ga", 0.1667, 0.8333, 0.1157], ["Ga", 0.0, 0.0, 0.1157], ["Ga", 0.1667, 0.3333, 0.1157], ["Ga", 0.3333, 0.6667, 0.1157], ["Ga", 0.3333, 0.1667, 0.1157], ["Ga", 0.5, 0.5, 0.1157], ["Ga", 0.6667, 0.8333, 0.1157], ["Ga", 0.5, 0.0, 0.1157], ["Ga", 0.6667, 0.3333, 0.1157], ["Ga", 0.8333, 0.6667, 0.1157], ["Ga", 0.8333, 0.1667, 0.1157], ["N", 0.1667, 0.6667, 0.1299], ["N", 0.3333, 1.0, 0.1299], ["N", 0.1667, 0.1667, 0.1299], ["N", 0.3333, 0.5, 0.1299], ["N", 0.5, 0.8333, 0.1299], ["N", 0.5, 0.3333, 0.1299], ["N", 0.6667, 0.6667, 0.1299], ["N", 0.8333, 1.0, 0.1299], ["N", 0.6667, 0.1667, 0.1299], ["N", 0.8333, 0.5, 0.1299], ["N", 0.0, 0.8333, 0.1299], ["N", 1.0, 0.3333, 0.1299], ["Ga", 0.1667, 0.6667, 0.1735], ["Ga", 0.3333, 1.0, 0.1735], ["Ga", 0.1667, 0.1667, 0.1735], ["Ga", 0.3333, 0.5, 0.1735], ["Ga", 0.5, 0.8333, 0.1735], ["Ga", 0.5, 0.3333, 0.1735], ["Ga", 0.6667, 0.6667, 0.1735], ["Ga", 0.8333, 1.0, 0.1735], ["Ga", 0.6667, 0.1667, 0.1735], ["Ga", 0.8333, 0.5, 0.1735], ["Ga", 0.0, 0.8333, 0.1735], ["Ga", 1.0, 0.3333, 0.1735], ["N", 0.0, 0.5, 0.1878], ["N", 0.1667, 0.8333, 0.1878], ["N", 0.0, 0.0, 0.1878], ["N", 0.1667, 0.3333, 0.1878], ["N", 0.3333, 0.6667, 0.1878], ["N", 0.3333, 0.1667, 0.1878], ["N", 0.5, 0.5, 0.1878], ["N", 0.6667, 0.8333, 0.1878], ["N", 0.5, 0.0, 0.1878], ["N", 0.6667, 0.3333, 0.1878], ["N", 0.8333, 0.6667, 0.1878], ["N", 0.8333, 0.1667, 0.1878], ["Ga", 0.0, 0.5, 0.2314], ["Ga", 0.1667, 0.8333, 0.2314], ["Ga", 0.0, 0.0, 0.2314], ["Ga", 0.1667, 0.3333, 0.2314], ["Ga", 0.3333, 0.6667, 0.2314], ["Ga", 0.3333, 0.1667, 0.2314], ["Ga", 0.5, 0.5, 0.2314], ["Ga", 0.6667, 0.8333, 0.2314], ["Ga", 0.5, 0.0, 0.2314], ["Ga", 0.6667, 0.3333, 0.2314], ["Ga", 0.8333, 0.6667, 0.2314], ["Ga", 0.8333, 0.1667, 0.2314], ["N", 0.1667, 0.6667, 0.2456], ["N", 0.3333, 1.0, 0.2456], ["N", 0.1667, 0.1667, 0.2456], ["N", 0.3333, 0.5, 0.2456], ["N", 0.5, 0.8333, 0.2456], ["N", 0.5, 0.3333, 0.2456], ["N", 0.6667, 0.6667, 0.2456], ["N", 0.8333, 1.0, 0.2456], ["N", 0.6667, 0.1667, 0.2456], ["N", 0.8333, 0.5, 0.2456], ["N", 0.0, 0.8333, 0.2456], ["N", 1.0, 0.3333, 0.2456], ["H", 0.3333, 1.0, 0.2683], ["H", 0.1667, 0.1667, 0.2683], ["H", 0.3333, 0.5, 0.2683], ["H", 0.5, 0.8333, 0.2683], ["H", 0.6667, 0.6667, 0.2683], ["H", 0.6667, 0.1667, 0.2683], ["H", 0.8333, 0.5, 0.2683], ["H", 0.0, 0.8333, 0.2683], ["H", 1.0, 0.3333, 0.2683], ["O", 0.3397, 0.6698, 0.6661], ["Zr", 0.1801, 0.1732, 0.6854], ["Zr", 0.9028, 0.4111, 0.7575], ["Zr", 0.0325, 0.2281, 0.8211], ["Zr", 0.04, 0.8352, 0.691], ["O", 0.2218, 0.4018, 0.8235], ["O", 0.0829, 0.1544, 0.7826], ["O", 0.7065, 0.8371, 0.8538], ["O", 0.83, 0.2133, 0.9045], ["O", 0.2695, 0.9549, 0.8411], ["O", 0.1405, 0.3247, 0.6657], ["Hf", 0.3252, 0.0074, 0.7502], ["O", 0.8374, 0.2057, 0.9604], ["N", 0.3005, 0.8632, 0.9023], ["Zr", 0.3384, 0.8297, 0.6917], ["Hf", 0.0767, 0.9163, 0.8205], ["Hf", 0.6033, 0.6501, 0.8815], ["N", 0.7665, 0.0358, 0.7852], ["O", 0.5514, 0.4642, 0.7993], ["Zr", 0.7661, 0.6506, 0.8108], ["O", 0.809, 0.1029, 0.8428], ["O", 0.4577, 0.6702, 0.9082], ["O", 0.0806, 0.4341, 0.7334], ["O", 0.9584, 0.4938, 0.958], ["N", 0.3089, 0.37, 0.9006], ["Hf", 0.7998, 0.4824, 0.6905], ["N", 0.2805, 0.1164, 0.7175], ["O", 0.3642, 0.6732, 0.9613], ["N", 0.5653, 0.2221, 0.9016], ["O", 0.7393, 0.9534, 0.7257], ["N", 0.2865, 0.1067, 0.8976], ["Zr", 0.2381, 0.4936, 0.8679], ["N", 0.4882, 0.0238, 0.7208], ["Hf", 0.2393, 0.2536, 0.7497], ["O", 0.6758, 0.5509, 0.853], ["N", 0.4967, 0.0088, 0.6666], ["O", 0.9443, 0.3383, 0.8014], ["O", 0.1871, 0.8255, 0.7243], ["O", 0.0838, 0.0851, 0.8431], ["O", 0.3891, 0.2141, 0.7686], ["Hf", 0.8664, 0.8534, 0.9393], ["O", 0.4475, 0.4487, 0.9587], ["Zr", 0.4841, 0.1844, 0.6923], ["Hf", 0.6934, 0.3942, 0.8729], ["Hf", 0.723, 0.2105, 0.8205], ["N", 0.9114, 0.8463, 0.7893], ["N", 0.9658, 0.7147, 0.8349], ["O", 0.9702, 0.0592, 0.9066], ["Zr", 0.6555, 0.0793, 0.7526], ["N", 0.6875, 0.2546, 0.7773], ["N", 0.8205, 0.6771, 0.9609], ["Zr", 0.9896, 0.3661, 0.9306], ["Zr", 0.6617, 0.1578, 0.9346], ["O", 0.573, 0.2174, 0.8446], ["O", 0.3355, 0.145, 0.9577], ["Hf", 0.4131, 0.5622, 0.6941], ["N", 0.8083, 0.241, 0.7225], ["N", 0.8407, 0.6742, 0.6728], ["O", 0.0502, 0.9836, 0.9601], ["O", 0.1881, 0.8234, 0.6643], ["Hf", 0.1951, 0.9525, 0.9332], ["Zr", 0.5986, 0.3715, 0.7664], ["Hf", 0.7921, 0.515, 0.9384], ["Zr", 0.3212, 0.8458, 0.81], ["N", 0.8189, 0.5434, 0.7811], ["N", 0.1677, 0.6299, 0.8503], ["O", 0.1407, 0.3612, 0.958], ["O", 0.4949, 0.5084, 0.6632], ["O", 0.8468, 0.1675, 0.6643], ["N", 0.9605, 0.4687, 0.6706], ["O", 0.2253, 0.8341, 0.9613], ["Zr", 0.7445, 0.7814, 0.7006], ["O", 0.3599, 0.697, 0.7222], ["N", 0.0264, 0.9866, 0.6684], ["N", 0.1826, 0.8962, 0.7842], ["N", 0.1613, 0.539, 0.9092], ["O", 0.5121, 0.9471, 0.8348], ["O", 0.6117, 0.3614, 0.7208], ["Hf", 0.6472, 0.8936, 0.8173], ["O", 0.5821, 0.6323, 0.7196], ["O", 0.5976, 0.9717, 0.9045], ["O", 0.3021, 0.3763, 0.7127], ["O", 0.6208, 0.7178, 0.7996], ["Hf", 0.3231, 0.5, 0.9356], ["N", 0.0924, 0.6122, 0.7788], ["Zr", 0.424, 0.5417, 0.8064], ["O", 0.8834, 0.4995, 0.8992], ["Hf", 0.9857, 0.3277, 0.6939], ["O", 0.3099, 0.4503, 0.7681], ["O", 0.3473, 0.1876, 0.6617], ["O", 0.022, 0.7995, 0.9128], ["Hf", 0.149, 0.1718, 0.8849], ["O", 0.6492, 0.3235, 0.6646], ["Hf", 0.0019, 0.5574, 0.8217], ["Zr", 0.6806, 0.0307, 0.6872], ["O", 0.7239, 0.8767, 0.9606], ["N", 0.9279, 0.8415, 0.7289], ["O", 0.517, 0.9905, 0.959], ["Hf", 0.4136, 0.0468, 0.8749], ["O", 0.4422, 0.5923, 0.8512], ["N", 0.6477, 0.3269, 0.9563], ["O", 0.0529, 0.1536, 0.7249], ["O", 0.9144, 0.5656, 0.7277], ["Hf", 0.4261, 0.8246, 0.9293], ["Zr", 0.9079, 0.9933, 0.7573], ["Hf", 0.105, 0.6783, 0.8907], ["O", 0.4573, 0.9705, 0.7785], ["Hf", 0.9946, 0.7373, 0.7605], ["O", 0.375, 0.697, 0.7947], ["Zr", 0.785, 0.0131, 0.8858], ["Zr", 0.2429, 0.5896, 0.7569], ["N", 0.6639, 0.8539, 0.6687], ["Zr", 0.4466, 0.2931, 0.9259], ["O", 0.7466, 0.8149, 0.9037], ["O", 0.067, 0.294, 0.867], ["O", 0.6311, 0.4967, 0.9079], ["O", 0.8304, 0.3949, 0.8426]]}, "definitions": "The barrier for holes is the channel's valence edge less the insulator's, and that for electrons is the insulator's conduction edge less the channel's. By our own rule, the glass's valence edge passes over one filled level for every 20 anions, which in oxides usually puts it 0.2 to 0.7 eV under the highest, and with nitrogen can put it further. Its conduction edge passes over up to as many empty levels that are spread over fewer than ten atoms.", "run_times": ["r²SCAN and HSE06 on the channel's crystal (4 atoms): 11 s on 16 vCPUs (Intel Xeon).", "melt, quench and vibrations of the glass with PET-MAD, 6 runs (104 atoms): 1,840 to 3,046 s each on 4 vCPUs (AMD EPYC).", "r²SCAN relaxation of the glass in the DFT code, 6 runs (104 atoms): 248 to 1,018 s each on 16 vCPUs (Intel Xeon).", "levels of the glass in the DFT code, once with HSE06 and twice with dielectric-dependent PBE0, 6 runs (104 atoms): 419 to 1,537 s each on 16 vCPUs (Intel Xeon).", "melt and quench of the insulator on the channel with PET-MAD, 10 runs (285 atoms): 787 to 1,950 s each on 16 vCPUs (AMD EPYC).", "r²SCAN relaxation of the stack in the DFT code, 10 runs (375 atoms): 430 to 2,099 s each on 16 vCPUs (Intel Xeon)."]}